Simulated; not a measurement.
{"material": "amorphous In₇₉Ga₂₁ oxide", "family": "amorphous oxide semiconductors", "design": {"base": "In", "second": "Ga", "second_percent": 21, "third": null, "third_percent": 0, "fourth": null, "fourth_percent": 0}, "nominal_atomic_percent": {"Ga": 8.4, "In": 31.6, "O": 60.0}, "method": "One cell of this glass, which learned potentials quenched from the melt and DFT then relaxed. One cell's values scatter about the glass's. Springs kept the hot anions from pairing. So fast a quench leaves more disorder than a real glass has, and the composition may really crystallise or unmix. VASP then calculated the cells in r²SCAN+rVV10 at one k-point, without spin. A cell counts as relaxed if no force is over 0.15 eV/Å. A learned potential proposes how the ions follow a strain or a field, and directions in which it slides are pinned. That can leave one cell's modulus a fifth too high. The moduli are Voigt's averages, an upper bound. Neighbours are counted within 1.32 times the cation's usual distance to its three nearest anions, and their means are over the cations. The mean bond length averages each kind of bond's median. The formation energy is from the elements' crystals and molecules, whose runs had their own cutoff and k-meshes, with no correction. The electrons' responses are plain r²SCAN's. ε∞ is from our DFT code, by perturbation theory on a 3×3×3 mesh, with the cells as VASP had relaxed them. The ions' part of κ is VASP's, with Born charges from a finite field at one k-point. The spectrum is VASP's, of independent electrons on a 3×3×3 mesh, with the empty bands raised by HSE06's shift. Tauc's line is fitted where α is 30,000 to 200,000 per cm, and no gap is given where it ends well below the cells' lowest transitions. The index is at 633 nm, from our DFT code's ε∞, with that spectrum's dispersion.", "check_against_measurements": {"summary": "Against measurements on dense films and bulk glasses of oxides and oxynitrides, this method's mean error, and its root-mean-square error in a change, were: density 1% low and 5% (45 cases); Young's modulus 18% low and 21% (29 cases); index 1% high and 3% (34 cases); dielectric constant κ 3% low and 37% (76 cases); Tauc gap 13% low and 23% (31 cases, and 1 with no value). Over amorphous materials of all sorts, they were 1% high and 2% for 50 bond lengths, and 1% high and 13% for 53 coordination numbers. No formation energy or thermal conductivity was compared. Those cases had ε∞ from VASP's finite field at one k-point, so the index and κ with our DFT code's ε∞ haven't been compared with measurements.", "properties": {"density": {"bar": "met", "least_change_taken_as_resolved": "12%"}, "Young's modulus": {"bar": "missed, with an error in a change of 21% (23% among films), against a bar of 11% and 64% for predicting no change", "least_change_taken_as_resolved": "26%"}, "refractive index": {"bar": "missed, with an error in a change of 4.1% among films, against a bar of 3.5% and 19% for predicting no change", "least_change_taken_as_resolved": "7%"}, "dielectric constant κ": {"bar": "missed, with an error in a change of 37% (45% among films), against a bar of 15% and 90% for predicting no change", "least_change_taken_as_resolved": "57%"}, "mean bond length": {"bar": "missed, with an error in a change of 2.7% among films, against a bar of 2% and 22% for predicting no change", "least_change_taken_as_resolved": "4%"}, "mean coordination number": {"bar": "missed, with an error in a change of 13% (15% among films), against a bar of 10% and 69% for predicting no change", "least_change_taken_as_resolved": "17%"}}}, "atoms_in_the_cell": {"Ga": 9, "In": 31, "O": 60}, "density_g_per_cm3": 6.657, "youngs_modulus_gpa": 111.325, "mean_coordination": 5.5, "mean_bond_length_angstrom": 2.117, "formation_energy_ev_per_atom": -1.836, "static_dielectric_constant": 14.879, "refractive_index": 2.159, "bulk_modulus_gpa": 101.293, "shear_modulus_gpa": 42.27, "electronic_dielectric_constant": 4.386, "hse06_gap_between_levels_at_gamma_ev": 2.215, "failures": [], "structure_from_the_learned_potential": {"cubic_cell_side_angstrom": 10.903, "positions_angstrom": {"Ga": [[9.927, 0.175, 8.742], [6.844, 7.674, 1.541], [9.874, 1.926, 4.619], [3.93, 10.374, 3.657], [0.371, 2.348, 6.916], [3.616, 8.18, 1.314], [3.323, 2.515, 1.889], [4.336, 9.822, 6.506], [6.571, 8.391, 4.413]], "In": [[5.22, 4.657, 5.494], [4.492, 10.583, 10.701], [2.323, 5.303, 2.808], [7.991, 3.562, 7.416], [10.844, 5.325, 5.464], [1.785, 5.759, 10.859], [9.575, 8.909, 6.54], [10.683, 8.591, 0.082], [3.265, 7.295, 5.17], [7.351, 1.46, 10.652], [8.166, 5.388, 0.088], [6.507, 1.925, 3.385], [4.914, 1.912, 7.59], [10.711, 3.3, 2.071], [2.177, 9.097, 8.937], [5.225, 6.864, 9.737], [7.264, 6.633, 6.954], [2.557, 2.166, 4.839], [7.553, 9.115, 9.156], [1.059, 0.271, 1.734], [4.495, 3.731, 10.192], [10.254, 3.152, 9.977], [1.43, 10.086, 5.8], [5.484, 4.993, 2.16], [2.402, 4.926, 7.736], [10.357, 6.243, 8.752], [2.118, 1.487, 9.758], [8.254, 5.357, 4.029], [0.451, 7.962, 3.437], [7.206, 0.241, 6.078], [8.793, 10.567, 2.678]], "O": [[9.526, 2.402, 6.462], [9.812, 6.721, 4.149], [4.182, 2.873, 5.813], [7.377, 8.885, 2.794], [0.69, 1.24, 5.413], [10.431, 1.241, 2.836], [5.926, 2.411, 9.458], [1.354, 3.721, 6.238], [5.079, 7.116, 1.659], [7.563, 1.06, 1.743], [3.312, 10.892, 8.911], [2.022, 3.24, 3.124], [3.253, 0.182, 5.553], [3.802, 5.866, 6.524], [10.523, 9.412, 2.052], [7.488, 5.957, 2.09], [6.736, 2.192, 6.552], [8.892, 1.706, 9.32], [8.898, 4.623, 9.031], [4.815, 8.8, 4.915], [3.322, 4.359, 1.006], [3.653, 1.627, 0.273], [2.755, 0.868, 2.927], [1.107, 7.506, 9.71], [2.353, 9.023, 4.013], [9.032, 3.553, 0.753], [0.739, 6.279, 7.144], [3.885, 8.48, 10.342], [2.089, 7.259, 1.632], [6.275, 4.844, 7.362], [0.361, 9.881, 7.745], [9.957, 3.736, 4.013], [9.363, 9.915, 10.109], [7.122, 7.587, 10.649], [1.373, 10.189, 10.827], [0.782, 2.103, 0.465], [0.84, 4.542, 9.371], [3.511, 5.636, 9.499], [8.881, 7.603, 7.97], [3.25, 2.962, 8.58], [5.6, 0.264, 4.18], [5.558, 10.776, 7.359], [6.013, 5.071, 10.834], [1.522, 6.37, 4.409], [6.638, 6.605, 4.909], [0.614, 5.123, 1.589], [6.681, 3.961, 3.993], [0.412, 1.605, 8.57], [6.479, 10.483, 10.331], [8.557, 10.461, 7.626], [6.069, 7.906, 8.136], [8.335, 0.891, 4.379], [9.777, 6.707, 10.754], [4.197, 9.824, 1.831], [7.64, 9.102, 5.666], [2.893, 8.74, 6.925], [5.113, 2.888, 2.172], [4.174, 5.55, 3.766], [10.623, 9.377, 4.886], [8.792, 5.204, 6.186]]}}, "structure_relaxed_by_dft": {"cubic_cell_side_angstrom": 10.869, "positions_angstrom": {"Ga": [[9.9, 0.176, 8.701], [6.825, 7.658, 1.505], [9.847, 1.917, 4.616], [3.933, 10.33, 3.669], [0.367, 2.35, 6.905], [3.604, 8.151, 1.318], [3.302, 2.512, 1.884], [4.352, 9.75, 6.537], [6.545, 8.353, 4.37]], "In": [[5.214, 4.636, 5.498], [4.497, 10.543, 10.672], [2.297, 5.286, 2.802], [7.938, 3.533, 7.429], [10.805, 5.317, 5.452], [1.772, 5.745, 10.82], [9.56, 8.855, 6.502], [10.64, 8.569, 0.074], [3.266, 7.254, 5.151], [7.344, 1.498, 10.636], [8.127, 5.355, 0.082], [6.494, 1.922, 3.393], [4.889, 1.876, 7.56], [10.67, 3.278, 2.066], [2.179, 9.055, 8.908], [5.201, 6.825, 9.626], [7.24, 6.629, 6.91], [2.547, 2.158, 4.827], [7.504, 9.118, 9.095], [1.074, 0.257, 1.745], [4.482, 3.707, 10.157], [10.231, 3.134, 9.944], [1.441, 10.053, 5.788], [5.465, 4.985, 2.171], [2.391, 4.902, 7.711], [10.309, 6.233, 8.724], [2.121, 1.448, 9.731], [8.235, 5.337, 4.005], [0.454, 7.946, 3.414], [7.187, 0.23, 6.049], [8.776, 10.532, 2.67]], "O": [[9.484, 2.402, 6.455], [9.774, 6.721, 4.134], [4.162, 2.868, 5.799], [7.367, 8.871, 2.76], [0.693, 1.229, 5.409], [10.413, 1.231, 2.835], [5.939, 2.43, 9.397], [1.344, 3.725, 6.21], [5.066, 7.113, 1.752], [7.553, 1.07, 1.752], [3.335, 10.844, 8.858], [1.983, 3.232, 3.119], [3.272, 0.184, 5.588], [3.796, 5.845, 6.525], [10.498, 9.383, 2.031], [7.48, 5.944, 2.07], [6.694, 2.194, 6.494], [8.853, 1.719, 9.255], [8.87, 4.612, 9.014], [4.794, 8.765, 4.898], [3.308, 4.359, 1.011], [3.665, 1.629, 0.264], [2.76, 0.872, 2.939], [1.098, 7.477, 9.685], [2.345, 9.018, 3.984], [8.979, 3.504, 0.749], [0.729, 6.292, 7.116], [3.885, 8.432, 10.308], [2.051, 7.253, 1.636], [6.246, 4.853, 7.389], [0.373, 9.84, 7.725], [9.914, 3.734, 4.001], [9.326, 9.903, 10.084], [7.054, 7.578, 10.568], [1.396, 10.172, 10.781], [0.797, 2.092, 0.471], [0.832, 4.528, 9.325], [3.489, 5.609, 9.465], [8.836, 7.594, 7.959], [3.229, 2.933, 8.548], [5.61, 0.248, 4.181], [5.587, 10.722, 7.373], [5.98, 5.06, 10.807], [1.514, 6.358, 4.401], [6.595, 6.558, 4.87], [0.588, 5.106, 1.569], [6.663, 3.95, 3.977], [0.422, 1.59, 8.553], [6.48, 10.482, 10.302], [8.545, 10.426, 7.571], [6.005, 7.922, 8.044], [8.317, 0.872, 4.371], [9.717, 6.698, 10.729], [4.179, 9.809, 1.823], [7.619, 9.034, 5.645], [2.881, 8.677, 6.906], [5.096, 2.878, 2.174], [4.141, 5.51, 3.776], [10.591, 9.372, 4.851], [8.755, 5.187, 6.177]]}}, "run_times": ["melt and quench on the learned potential PET-MAD-S 1.6, 4 runs (100 atoms): 2,100 to 4,160 s each on 16 vCPUs (AMD EPYC, Intel Xeon).", "r²SCAN response to a field in our DFT code, 4 runs (100 atoms): 27 to 30 s each on one H100."]}